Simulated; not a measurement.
{"formula": "Au2Se3", "space_group": "C2/c", "property": "band gap", "method": {"name": "HSE06, without phonons or spin–orbit coupling, but for the values that name the coupling", "program": "dft", "known_error": "In our tests on 27 semiconductors to which it gave under 1 eV, HSE06 missed the measured gap by 0.2 eV on average."}, "notes": ["HSE06's band edges were sought on its k-mesh, at points where the ground state's bands lie at or near their edges, and where its own levels pointed to a narrower gap. So a place that symmetry doesn't fix is usually taken from those bands, and is only rough.", "The change that spin–orbit coupling makes to the gap is from HSE06 made self-consistent with it.", "Coordinates of k are in the reciprocal axes of the conventional cell."], "caution": "The crystal's structure or ground state is in some doubt; see the notes after the results.", "structure": {"cell": {"a": 14.227, "b": 5.846, "c": 7.311, "beta": 126.14}, "sites": [["Au", "8f", 0.1619, -0.0084, 0.3119], ["Se", "4e", 0, 0.2272, 0.25], ["Se", "8f", 0.1514, 0.2904, 0.052]], "relaxed_in": "r²SCAN+rVV10", "starting_structure": "a calculated one from the Alexandria database"}, "values": {"band_gap_eV": 0.46, "gap_type": "indirect", "valence_top_at": "zone-boundary point k = (0.5, 0.5, 0)", "conduction_bottom_at": "near k = (0.42, 0, 0.17)", "least_direct_gap_eV": 0.61, "least_direct_gap_at": "near k = (1, 0.25, 0)", "band_gap_with_spin_orbit_eV": 0.49, "least_direct_gap_with_spin_orbit_eV": 0.63}, "ground_state": {"method": "r²SCAN+rVV10", "program": "dft", "energy_above_hull_meV_per_atom": 91, "band_gap_eV": 0.13, "band_gap_with_spin_orbit_eV": 0.13, "magnetic_order": "none"}, "notes_on_the_results": {"notes": ["The coupling changes the ground state's gap by at most a third, and on average narrows its direct gaps by under a third of the least one, so the bands are taken not to be inverted by it.", "The remaining notes are on the crystal's structure and ground state.", "The crystal's relaxation moved far from the starting structure."]}, "run_times": {"this_property": ["HSE06 single point with band energies, 9 runs (10 atoms): from 23 s (30 k-points, bands at 11 k-points) to 43 s (75 k-points, bands at 15 k-points) on 16 vCPUs (AMD EPYC), summing to 4.8 min.", "HSE06+SOC single point with band energies, 3 runs (10 atoms, 48 k-points): from 2.4 min (bands at 3 k-points) to 3.1 min (bands at 15 k-points) on 32 vCPUs (AMD EPYC), summing to 8.3 min.", "Together these used 5.7 vCPU-hours."]}}